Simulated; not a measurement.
{"formula": "Cd4As2I3", "space_group": "Pa-3", "property": "relaxed structure and ground state", "method": {"name": "PBEsol", "program": "VASP 6.6.1", "in_general": "The crystal is relaxed with density functional theory in VASP, a plane-wave PAW code, using PBEsol, a GGA functional, with spin. DFT starts from a learned potential's guess (PET-MAD or PET-OMat) where that lies near the starting structure, and from the starting structure too where the guess goes far. A few collinear magnetic orders are tried wherever a moment survives, and the relaxation keeps the starting symmetry unless such an order lowers it. All this is at 0 K, for perfectly ordered crystals, without zero-point energy, spin–orbit coupling, a Hubbard U or long-range dispersion forces. VASP gives the energies, forces and stresses, and our own optimiser moves the atoms and the cell, with the stress corrected for the finite cutoff.", "caveats": ["Spin–orbit coupling, which is left out, may narrow this gap. In our tests on 207 iodides, pooled over methods from PBE and r²SCAN to hybrids and G₀W₀, it took 0.2 eV off the gap in the median, and up to 0.5."]}, "structure": {"cell": {"a": 12.963}, "sites": [["Cd", "8c", 0.2206, 0.2206, 0.2206], ["Cd", "24d", -0.003, 0.2458, 0.5339], ["As", "8c", 0.1064, 0.1064, 0.1064], ["As", "8c", 0.4461, 0.4461, 0.4461], ["I", "24d", 0.0603, 0.7395, 0.6883]], "relaxed_in": "PBEsol", "starting_structure": "a measured one from the Crystallography Open Database", "before_relaxation": {"space_group": "Pa-3", "cell": {"a": 12.993}, "sites": [["Cd", "8c", 0.2176, 0.2176, 0.2176], ["Cd", "24d", 0.0048, 0.2417, 0.5341], ["As", "8c", 0.1033, 0.1033, 0.1033], ["As", "8c", 0.4467, 0.4467, 0.4467], ["I", "24d", 0.0631, 0.7433, 0.6862]]}}, "values": {"volume_Å3_per_atom": 30.25, "density_g_per_cm3": 5.98, "formation_energy_eV_per_atom": -0.317, "band_gap_eV": 1.34, "least_direct_gap_eV": 1.34, "magnetic_order": "none"}, "measured": ["Measured at an unlisted temperature: a = 12.993 Å (Gallay et al., Acta Crystallographica B, 1975; COD 1001624). The relaxed volume is 0.7% smaller. In the measured cell, the relaxed fractional coordinates put every atom within 0.12 Å of its measured place."], "notes_on_the_results": {"notes": ["Relaxed Cd₄As₂I₃: space group Pa-3, 72 atoms in the primitive cell, 30.25 Å³ per atom, 5.98 g/cm³", "Neighbours: Cd1 has 1 As at 2.56 Å and 3 I at 2.92 Å [CdAsI₃, with angles of 90 and 126°]. Cd2 has 2 As at 2.56 and 2.59 Å (145° apart) and 4 I (2 at 2.98 to 3.20 and 2 at 3.68 to 3.70 Å). As1 has 4 Cd at 2.56 Å. As2 has 1 As at 2.42 Å and 3 Cd at 2.59 Å. I has 5 Cd (3 at 2.92 to 3.20 and 2 at 3.68 to 3.70 Å). The shortest Cd–Cd distance is 3.80 Å.", "Formation energy: −0.317 eV per atom, from hcp Cd (space group P6_3/mmc), grey As (space group R-3m) and solid I₂ (space group Cmce).", "Magnetism: no moments survive from a start with parallel spins.", "Band gap (PBEsol): 1.34 eV, direct, at Γ. The valence bands are as high at a point near k = (0.33, 0, 0), to within 0.01 eV. Spin–orbit coupling, which is left out, may narrow this gap. In our tests on 207 iodides, pooled over methods from PBE and r²SCAN to hybrids and G₀W₀, it took 0.2 eV off the gap in the median, and up to 0.5. Here k is in the reciprocal axes of the conventional cell."]}, "run_times": {"this_calculation": ["The learned potential PET-MAD, first guess at the structure, which DFT may not use (72 atoms): 12 s on 4 vCPUs (Intel Xeon).", "VASP, PBEsol single point, 2 runs (72 atoms): 12 min (4 k-points, spin-polarised, light settings) and 16 min (3×3×3 k-mesh) on 32 vCPUs (AMD EPYC).", "The learned potential PET-OMat, finite-difference Hessian to precondition DFT's relaxation (72 atoms): 12 s on 4 vCPUs (Intel Xeon).", "VASP, PBEsol relaxation (72 atoms, 4 k-points, 4 steps): 26 min on 32 vCPUs (AMD EPYC).", "VASP, PBEsol single point with band energies (72 atoms, 4 k-points, bands at 9 k-points): 27 min on 32 vCPUs (AMD EPYC).", "Together these used 43 vCPU-hours."]}}